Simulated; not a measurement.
{"formula": "CsMgAsS3", "space_group": "P2_1/m", "property": "spin–orbit splittings at the band edges", "method": {"name": "r²SCAN with spin–orbit coupling", "program": "dft", "known_error": "In our tests on 11 semiconductors with no atom heavier than tellurium, r²SCAN's split-off energies were typically 5% under the measured ones (in Carrier and Wei, arXiv:cond-mat/0403409), while its gaps are usually too narrow, and its spin splittings have had only one test against measurement (Sakano et al., arXiv:1205.3005)."}, "notes": ["The bands, and so the gap, were made self-consistent with spin–orbit coupling, with no atom moved.", "The crystal has an inversion, which with time reversal keeps every level twofold, so no band's spins are split.", "Coordinates of k are in the reciprocal axes of the conventional cell.", "The remaining notes are on the crystal's structure and ground state.", "The gap in r²SCAN+rVV10 is typically 20 to 30% too narrow, by our tests."], "structure": {"cell": {"a": 8.985, "b": 3.944, "c": 10.088, "beta": 112.29}, "sites": [["Cs", "2e", 0.2234, 0.25, 0.2507], ["As", "2e", 0.6643, 0.25, 0.1085], ["Mg", "2e", 0.1025, 0.25, 0.6174], ["S", "2e", 0.1442, 0.25, 0.8747], ["S", "2e", 0.5369, 0.25, 0.8703], ["S", "2e", 0.8079, 0.25, 0.4692]], "relaxed_in": "r²SCAN+rVV10", "starting_structure": "a guess, made by putting other elements into a known structure and scaling its cell"}, "values": {"r²SCAN_gap_without_the_coupling_eV": 1.54, "r²SCAN_gap_with_the_coupling_eV": 1.53, "valence_top_at": "near k = (0, 0.22, 0)", "conduction_bottom_at": "zone-boundary point k = (0.5, 0, 0)", "valence_spin_splitting_meV": 0, "valence_spin_splitting_coefficient_α_eV_Å": 0, "conduction_spin_splitting_meV": 0, "conduction_spin_splitting_coefficient_α_eV_Å": 0}, "ground_state": {"method": "r²SCAN+rVV10", "program": "dft", "energy_above_hull_meV_per_atom": 124, "magnetic_order": "none"}, "notes_on_the_results": {"notes": ["Without the coupling, neither edge is a threefold level that lies clear of the other bands, so no split-off energy is given."]}, "run_times": {"this_property": ["r²SCAN single point, 2 runs (12 atoms): 7 s (32 k-points) and 12 s (120 k-points) on 4 vCPUs (Intel Xeon).", "r²SCAN single point with band energies (12 atoms, 32 k-points, bands at 86 k-points): 9 s on 16 vCPUs (Intel Xeon).", "r²SCAN single point with band energies, 2 runs (12 atoms, 32 k-points): 14 s (bands at 15 k-points) and 21 s (bands at 36 k-points) on 4 vCPUs (Intel Xeon).", "r²SCAN+SOC single point with band energies (12 atoms, 32 k-points, with a search for the band edges over many further k-points): 14 s on 16 vCPUs (Intel Xeon).", "Together these used 9.7 vCPU-minutes."]}}